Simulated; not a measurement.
{"material": "amorphous Zr₅₇La₃₃Y₁₀ oxide", "family": "amorphous high-κ oxides", "design": {"base": "Zr", "second": "Y", "second_percent": 10, "third": "La", "third_percent": 33, "fourth": null, "fourth_percent": 0, "nitrogen": 0}, "nominal_atomic_percent": {"La": 11.85, "O": 64.09, "Y": 3.59, "Zr": 20.47}, "method": "One cell of this glass, which learned potentials quenched from the melt and DFT then relaxed. One cell's values scatter about the glass's. Springs kept the hot anions from pairing. So fast a quench leaves more disorder than a real glass has, and the composition may really crystallise or unmix. VASP then calculated the cells in r²SCAN+rVV10 at one k-point, without spin. A cell counts as relaxed if no force is over 0.15 eV/Å. A learned potential proposes how the ions follow a strain or a field, and directions in which it slides are pinned. That can leave one cell's modulus a fifth too high. The moduli are Voigt's averages, an upper bound. Neighbours are counted within 1.32 times the cation's usual distance to its three nearest anions, and their means are over the cations. The mean bond length averages each kind of bond's median. The formation energy is from the elements' crystals and molecules, whose runs had their own cutoff and k-meshes, with no correction. The electrons' responses are plain r²SCAN's. The spectrum is of independent electrons on a finer mesh, with the empty bands raised by HSE06's shift. Tauc's line is fitted where α is 30,000 to 200,000 per cm, and no gap is given where it ends well below the cells' lowest transitions. The index is at 633 nm, from ε∞ in a finite field, with that spectrum's dispersion.", "check_against_measurements": {"summary": "Against measurements on dense films and bulk glasses of oxides and oxynitrides, this method's mean error, and its root-mean-square error in a change, were: density 1% low and 5% (45 cases); Young's modulus 18% low and 21% (29 cases); index 1% high and 3% (34 cases); dielectric constant κ 3% low and 37% (76 cases); Tauc gap 13% low and 23% (31 cases, and 1 with no value). Over amorphous materials of all sorts, they were 1% high and 2% for 50 bond lengths, and 1% high and 13% for 53 coordination numbers. No formation energy or thermal conductivity was compared.", "properties": {"density": {"bar": "met", "least_change_taken_as_resolved": "12%"}, "Young's modulus": {"bar": "missed, with an error in a change of 21% (23% among films), against a bar of 11% and 64% for predicting no change", "least_change_taken_as_resolved": "26%"}, "refractive index": {"bar": "missed, with an error in a change of 4.1% among films, against a bar of 3.5% and 19% for predicting no change", "least_change_taken_as_resolved": "7%"}, "dielectric constant κ": {"bar": "missed, with an error in a change of 37% (45% among films), against a bar of 15% and 90% for predicting no change", "least_change_taken_as_resolved": "57%"}, "Tauc gap": {"bar": "missed, with an error in a change of 23%, against a bar of 9% and 39% for predicting no change", "least_change_taken_as_resolved": "26%"}, "mean bond length": {"bar": "missed, with an error in a change of 2.7% among films, against a bar of 2% and 22% for predicting no change", "least_change_taken_as_resolved": "4%"}, "mean coordination number": {"bar": "missed, with an error in a change of 13% (15% among films), against a bar of 10% and 69% for predicting no change", "least_change_taken_as_resolved": "17%"}}}, "known_limit": "In the comparison with measurements, five of nine films with much La or Zr had a calculated κ of 1.6 to 1.8 times the measured one, though two of LaLuO₃ had a third too little. So a rise in κ that comes from adding either may not be real.", "atoms_in_the_cell": {"La": 12, "O": 66, "Y": 4, "Zr": 21}, "density_g_per_cm3": 5.714, "youngs_modulus_gpa": 103.221, "mean_coordination": 6.568, "mean_bond_length_angstrom": 2.264, "formation_energy_ev_per_atom": -3.727, "static_dielectric_constant": 24.106, "refractive_index": 2.112, "tauc_gap_ev": 5.101, "bulk_modulus_gpa": 99.8, "shear_modulus_gpa": 38.875, "electronic_dielectric_constant": 4.317, "hse06_gap_between_levels_at_gamma_ev": 5.061, "failures": [], "structure_from_the_learned_potential": {"cubic_cell_side_angstrom": 11.323, "positions_angstrom": {"La": [[2.555, 10.149, 8.936], [5.388, 4.303, 10.607], [2.652, 2.501, 9.128], [0.3, 0.662, 0.599], [4.974, 8.208, 11.263], [1.053, 0.421, 5.794], [3.782, 4.509, 5.241], [10.149, 1.556, 8.824], [0.065, 4.576, 10.689], [6.674, 10.351, 8.526], [9.36, 1.646, 4.412], [6.411, 2.692, 7.754]], "O": [[9.658, 9.412, 8.281], [5.531, 4.083, 3.457], [1.322, 0.836, 7.986], [3.201, 1.837, 5.255], [1.898, 8.18, 4.398], [0.67, 5.241, 1.74], [2.053, 7.952, 7.729], [0.107, 8.999, 6.337], [7.605, 10.175, 6.426], [10.762, 6.404, 6.879], [9.061, 4.365, 6.224], [4.853, 1.921, 10.113], [10.252, 10.76, 4.323], [2.523, 7.559, 1.529], [4.159, 2.003, 1.663], [0.626, 2.405, 10.28], [10.019, 11.148, 10.327], [9.414, 10.399, 1.29], [2.473, 0.452, 10.798], [5.182, 0.722, 3.724], [7.447, 9.861, 3.755], [10.009, 3.301, 2.898], [0.961, 1.895, 2.573], [10.303, 4.11, 8.498], [9.625, 7.117, 9.285], [8.05, 1.578, 2.384], [9.4, 5.124, 0.509], [0.873, 6.57, 9.754], [7.62, 9.52, 10.524], [3.929, 6.229, 6.806], [10.925, 8.08, 3.06], [5.402, 0.677, 7.128], [1.195, 5.429, 5.112], [5.091, 6.562, 9.459], [3.878, 10.116, 1.656], [3.01, 10.378, 6.534], [1.707, 4.329, 7.804], [2.944, 8.163, 10.272], [4.563, 3.985, 8.354], [2.392, 11.085, 3.785], [4.946, 9.536, 4.702], [7.863, 5.069, 2.761], [2.539, 3.809, 3.301], [2.854, 4.648, 10.793], [9.489, 2.271, 0.023], [0.462, 9.225, 9.827], [7.226, 4.849, 8.792], [0.157, 2.891, 5.296], [4.091, 6.222, 3.605], [7.687, 1.093, 9.159], [5.04, 5.891, 0.952], [6.156, 0.025, 1.164], [6.692, 3.143, 0.906], [6.692, 6.628, 4.625], [6.089, 4.574, 6.236], [9.146, 8.34, 5.114], [10.036, 0.676, 6.628], [1.058, 9.768, 1.223], [5.581, 8.301, 7.005], [10.492, 7.73, 0.438], [8.338, 7.725, 2.26], [7.301, 2.646, 4.697], [5.708, 8.219, 2.186], [10.332, 5.724, 3.933], [4.743, 10.311, 10.004], [7.693, 6.901, 7.025]], "Y": [[8.089, 0.499, 0.177], [3.458, 8.202, 5.957], [2.955, 5.409, 1.73], [2.877, 6.125, 8.882]], "Zr": [[0.444, 4.118, 3.48], [0.014, 7.939, 8.208], [5.83, 6.191, 7.611], [4.405, 0.122, 5.556], [8.659, 3.465, 1.38], [4.384, 0.505, 0.094], [2.839, 1.718, 3.153], [5.934, 6.249, 2.756], [7.615, 4.674, 4.871], [0.04, 7.322, 4.896], [7.023, 8.457, 5.452], [9.619, 9.998, 6.334], [8.929, 5.687, 8.078], [1.177, 7.983, 0.018], [2.275, 9.307, 2.684], [9.753, 6.445, 2.063], [0.105, 4.42, 6.671], [6.135, 2.308, 2.755], [5.7, 10.139, 2.784], [9.564, 9.129, 10.477], [9.316, 9.4, 3.005]]}}, "structure_relaxed_by_dft": {"cubic_cell_side_angstrom": 11.322, "positions_angstrom": {"La": [[2.557, 10.142, 8.937], [5.383, 4.318, 10.607], [2.643, 2.513, 9.132], [0.305, 0.654, 0.598], [5.002, 8.214, 11.243], [1.063, 0.438, 5.799], [3.775, 4.51, 5.247], [10.155, 1.555, 8.831], [0.07, 4.587, 10.681], [6.676, 10.34, 8.511], [9.359, 1.64, 4.416], [6.389, 2.676, 7.783]], "O": [[9.641, 9.415, 8.284], [5.528, 4.08, 3.445], [1.314, 0.835, 7.997], [3.212, 1.851, 5.26], [1.884, 8.187, 4.408], [0.665, 5.256, 1.747], [2.055, 7.958, 7.735], [0.113, 9.008, 6.353], [7.611, 10.162, 6.414], [10.75, 6.409, 6.891], [9.061, 4.344, 6.235], [4.852, 1.947, 10.091], [10.244, 10.755, 4.321], [2.507, 7.554, 1.539], [4.161, 2.006, 1.646], [0.631, 2.412, 10.289], [10.004, 11.14, 10.32], [9.404, 10.383, 1.28], [2.483, 0.455, 10.801], [5.172, 0.729, 3.712], [7.444, 9.839, 3.747], [10.016, 3.298, 2.894], [0.97, 1.878, 2.565], [10.297, 4.109, 8.507], [9.616, 7.125, 9.294], [8.057, 1.569, 2.377], [9.4, 5.12, 0.503], [0.868, 6.579, 9.751], [7.592, 9.498, 10.52], [3.918, 6.237, 6.792], [10.922, 8.066, 3.057], [5.398, 0.681, 7.127], [1.187, 5.431, 5.122], [5.093, 6.58, 9.452], [3.889, 10.117, 1.636], [3.012, 10.385, 6.544], [1.686, 4.332, 7.822], [2.945, 8.169, 10.286], [4.546, 4.046, 8.337], [2.424, 11.086, 3.799], [4.933, 9.537, 4.69], [7.867, 5.056, 2.766], [2.535, 3.81, 3.299], [2.852, 4.661, 10.796], [9.507, 2.263, 0.029], [0.455, 9.228, 9.834], [7.216, 4.848, 8.812], [0.169, 2.883, 5.291], [4.091, 6.226, 3.603], [7.693, 1.098, 9.139], [5.05, 5.89, 0.949], [6.159, 0.038, 1.17], [6.706, 3.13, 0.884], [6.69, 6.614, 4.634], [6.09, 4.557, 6.228], [9.162, 8.328, 5.11], [10.02, 0.684, 6.63], [1.06, 9.772, 1.24], [5.59, 8.296, 7.006], [10.487, 7.721, 0.442], [8.34, 7.711, 2.259], [7.3, 2.638, 4.68], [5.717, 8.211, 2.177], [10.319, 5.711, 3.952], [4.748, 10.329, 9.98], [7.7, 6.889, 7.018]], "Y": [[8.09, 0.505, 0.17], [3.452, 8.21, 5.955], [2.963, 5.407, 1.733], [2.876, 6.129, 8.881]], "Zr": [[0.441, 4.119, 3.483], [0.008, 7.95, 8.211], [5.82, 6.176, 7.602], [4.4, 0.123, 5.546], [8.664, 3.461, 1.378], [4.394, 0.514, 0.083], [2.853, 1.728, 3.15], [5.94, 6.245, 2.758], [7.625, 4.668, 4.869], [0.029, 7.325, 4.902], [7.036, 8.441, 5.453], [9.625, 10.001, 6.335], [8.92, 5.684, 8.097], [1.171, 7.991, 0.03], [2.289, 9.296, 2.689], [9.764, 6.432, 2.062], [0.09, 4.421, 6.664], [6.148, 2.3, 2.75], [5.696, 10.134, 2.782], [9.547, 9.115, 10.479], [9.317, 9.387, 3.0]]}}, "run_times": ["melt and quench on the learned potential PET-MAD-S 1.6 (with VASP's single points, to correct its pressure), 6 runs (98 to 103 atoms): 11,632 to 12,731 s each on 4 vCPUs (AMD EPYC).", "r²SCAN+rVV10 relaxation in VASP, 6 runs (98 to 103 atoms): 596 to 1,356 s each on 16 vCPUs (AMD EPYC).", "r²SCAN response to a field in VASP, 4 runs (98 to 103 atoms): 2,577 to 6,155 s each on 16 vCPUs (AMD EPYC).", "r²SCAN+rVV10 force constants in VASP, 4 runs (98 to 103 atoms): 956 to 1,408 s each on 16 vCPUs (AMD EPYC).", "r²SCAN+rVV10 elastic constants in VASP, 6 runs (98 to 103 atoms): 1,080 to 2,565 s each on 16 vCPUs (AMD EPYC).", "HSE06 levels in VASP, 4 runs (98 to 103 atoms): 334 to 826 s each on 16 vCPUs (AMD EPYC).", "r²SCAN optical spectrum in VASP, 4 runs (98 to 103 atoms): 807 to 1,560 s each on 16 vCPUs (AMD EPYC, Intel Xeon)."]}